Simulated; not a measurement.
{"formula": "C12H8Cu3N14O6", "space_group": "P-1", "property": "magnetic ground state among collinear orders", "method": {"name": "r²SCAN+rVV10", "program": "dft", "known_error": "On insulators without a U in our tests, it told rightly whether a magnet has a net moment or is an antiferromagnet in 124 of 135, missed measured ordered moments by 0.4 μB on average, and gave an order to 9 of 22 that really have none. Its competing phases and elements may have used any of our builds. Put on one zero, their energies agreed within 0.13 meV per atom in nine of ten, but about one magnetic run in fifty ended in another state."}, "notes": ["The moments are spins alone, and a site's is that within a sphere whose radius is about 0.4 of its atom's shortest bond.", "A label such as Cu1 counts that element's sites, in the structure's order.", "r²SCAN makes azides too stable beside N₂. So an azide can seem stable though the real one would release energy by giving off N₂.", "Without a U, the gap in r²SCAN+rVV10 of a compound with moments on an open d shell can be several times too narrow."], "caution": "Some of these results are doubtful; see the notes after them.", "structure": {"cell": {"a": 5.18, "b": 10.263, "c": 10.386, "alpha": 115.98, "beta": 102.43, "gamma": 93.64}, "sites": [["Cu", "1a", 0, 0, 0], ["Cu", "2i", 0.4866, 0.8026, 0.9033], ["C", "2i", 0.0583, 0.344, 0.2589], ["C", "2i", 0.031, 0.2593, 0.5378], ["C", "2i", 0.0478, 0.5143, 0.7053], ["C", "2i", 0.0816, 0.6142, 0.4228], ["C", "2i", 0.2709, 0.2623, 0.6307], ["C", "2i", 0.3916, 0.3898, 0.7593], ["O", "2i", 0.1129, 0.7763, 0.7987], ["O", "2i", 0.3045, 0.3519, 0.2933], ["O", "2i", 0.4058, 0.6287, 0.922], ["N", "2i", 0.035, 0.6868, 0.1095], ["N", "2i", 0.0611, 0.2272, 0.9161], ["N", "2i", 0.1684, 0.1349, 0.9392], ["N", "2i", 0.2812, 0.5121, 0.7939], ["N", "2i", 0.371, 0.0249, 0.1181], ["N", "2i", 0.4079, 0.028, 0.2387], ["N", "2i", 0.4441, 0.0258, 0.3501], ["H", "2i", 0.0655, 0.8396, 0.5642], ["H", "2i", 0.2691, 0.6107, 0.491], ["H", "2i", 0.3668, 0.1667, 0.6047], ["H", "2i", 0.4259, 0.5984, 0.1598]], "relaxed_in": "r²SCAN+rVV10", "starting_structure": "a measured one from the Crystallography Open Database"}, "values": {"magnetic_order": "ferromagnetic", "kind_of_order_is_decided_in_this_method": false, "net_moment_μB_per_formula_unit": 3.0, "magnetisation_T": 0.073, "site_moments_μB": {"Cu1": 0.56, "Cu2": 0.61, "O1": 0.05, "O3": 0.06, "N1": 0.06, "N3": 0.05, "N5": 0.05, "N7": 0.05}, "list_of_orders": [{"order": "spins opposed in none of the Cu1–Cu2 pairs at 2.93 Å, none at 3.38 Å, all of the Cu2–Cu2 pairs at 7.32 Å and all at 7.99 Å", "energy_meV_per_magnetic_atom": -0.5}, {"order": "spins opposed in none of the Cu1–Cu2 pairs at 2.93 Å, none at 3.38 Å, none of the Cu2–Cu2 pairs at 7.32 Å and all at 7.99 Å", "energy_meV_per_magnetic_atom": -0.4}, {"order": "spins opposed in none of the Cu1–Cu2 pairs at 2.93 Å, all at 3.38 Å, none of the Cu2–Cu2 pairs at 7.32 Å and none at 7.99 Å", "energy_meV_per_magnetic_atom": -0.3}, {"order": "parallel spins", "energy_meV_per_magnetic_atom": 0}, {"order": "spins opposed in all of the Cu1–Cu2 pairs at 2.93 Å, none at 3.38 Å, none of the Cu2–Cu2 pairs at 7.32 Å and none at 7.99 Å", "energy_meV_per_magnetic_atom": 16.1}]}, "ground_state": {"method": "r²SCAN+rVV10", "program": "dft", "energy_above_hull_meV_per_atom": 440}, "notes_on_the_results": {"notes": ["By their coarse meshes of k-points, the list's energies can be several meV off.", "Its volume ends 6% smaller than in the measured structure from which it began. The calculation leaves out thermal and zero-point expansion.", "The magnetic order is undecided, since the lowest states are too close to rank with confidence. One of them has opposed spins and no net moment, and the values are for another.", "No state is clearly lower than this one, of those found from 20 collinear starts. The list's distances and energies, per Cu, are from rougher runs with fewer k-points, on the structure relaxed from parallel spins. With the full k-points, and relaxed only where that promised a gain, the best other state lies 0.5 meV per Cu lower. That is so slight that parallel spins are shown by convention. The gap depends on the order: in r²SCAN+rVV10 and on the same k-points, another state, with opposed spins and no net moment, has a gap that is 0.06 eV wider. The list leaves out further states, from −0.2 up."]}}